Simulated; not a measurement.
{"case": "B in place of Ge or Si at the interface of Si₀.₅Ge₀.₅ on Ge(001)", "method": "The results below are calculated by density functional theory, and not measured. Each follows the name of its functional. The learned potential PET-MAD relaxed 227 starting structures. From its lowest and displacements of the best, r²SCAN in our DFT code (PAW, 500 eV, Gaussian smearing of 0.1 eV) relaxed 24 to 0.02 eV/Å on a shifted 3×3 k-mesh, and gave the listed sites' values on 7×7. The cell keeps the clean superlattice's size. HSE06, also in our DFT code, ran on the whole cell at r²SCAN's structures. Its value is its difference from r²SCAN on 3×3, added to r²SCAN's. Taking that on 2×2 instead moves the energies and shifts that are given by up to 0.01 eV. For 2 of HSE06's sites our DFT code warned that a state with a gap or unpaired electrons might lie lower, which wasn't pursued. Band edges are the bulk crystal's in the same functional, placed in the cell by the potential at its atoms. For the lower density, only each region's lowest site, and any undistorted rival of a distorted one, were relaxed again by r²SCAN in a wider cell, with spin where they had it and values on 4×4. The meshes leave a change of under about 0.03 eV between the densities unresolved. A site has spin only where a moment is given. Nothing has spin–orbit coupling.", "check_against_measurements": "Eight partition energies, of B, P and As between Si or Ge and SiGe and of Be and Zn at junctions on GaAs and InP, were compared with values worked out from measured concentrations, after scaling to the measured alloy where that differed. r²SCAN had the preferred side right in all eight and missed them by 0.05 eV (root mean square), and HSE06 by 0.07 eV, against 0.12 eV for guessing no preference. Arsenic was tested only against Ge, and the values on Si are means over two ordered alloys, of which that with 25% Ge gave P no preference. No measurement tested the segregation energies to the interface itself, the shifts, the offsets, any interstitial, any other dopant or host, or any other sort of junction.", "numerical_checks": "In 13 cases at such junctions, r²SCAN single points in VASP came within 0.02 eV of our DFT code's for one segregation energy each and any shift, and a finer k-mesh moved those by up to 0.02 eV. A longer search found no lower site for that energy. In eight more, with Li, Na, Cu, Br, Tl, Pb, Sc and Cd, r²SCAN in VASP came within 0.03 eV.", "limits": "This is one ordered interface at 0 K, with one dopant atom in each cell. It has no steps, dislocations, vacancies, clusters or second phases, which can dominate a real sample, and nothing tests whether so much of the dopant would dissolve.", "interface": "Calculated figures here are r²SCAN's, unless another method is named. The cell is a coherent (001) superlattice of 28 Å of Ge and 27 Å of Si₀.₅Ge₀.₅, in the diamond structure, at r²SCAN's lattice constant of Ge (a = 5.676 Å). The Si₀.₅Ge₀.₅ is stretched by 2.3% in the plane. The Si₀.₅Ge₀.₅ is an ordered stand-in for the random alloy, in which every atom has two Ge and two Si neighbours. In r²SCAN the clean cell has a gap of only 0.28 eV on a k-mesh through Γ, so a small shift of the bands can move charge between the layers. The atoms and the period were relaxed in r²SCAN from the ideal lattice's sites. No intermixed or stepped interface was tried, and there are no dislocations.", "definitions": "The segregation energy is that of the cell with B on the lowest site found at the interface, less that with it on the lowest found in one side's interior, both in place of Ge or Si. It is negative where the dopant prefers the interface, which reaches from about 3.7 Å under the boundary to 2.7 Å over it. The boundary is the height at which Ge, below, meets Si₀.₅Ge₀.₅. The energies in sites count from that lowest site at the interface. Every cell is neutral and has one dopant, so in an interior too the dopants form a sheet. Its carriers can pass to the other side, 1 to 2 nm away, so that reference isn't a bulk crystal's at a set Fermi level. The shift is the rise that the dopant gives to the bands of Si₀.₅Ge₀.₅ against those of Ge, from the electrostatic potential at each side's deep atoms, followed along its slope to the boundary. Only one of the cell's two interfaces is doped. An offset is the edge of Si₀.₅Ge₀.₅ less that of Ge. B was also tried as an interstitial, with DFT only where the potential put that near the lowest. Sites that replace different atoms are compared at the chemical potentials that the crystals Ge and SiGe set.", "warnings": ["The alloy is one ordered arrangement. In r²SCAN two such alloys on Si departed from a steady trend with Ge by about 0.1 eV in the conduction offset and 0.06 eV in donors' energies, so smaller values needn't have a random alloy's sign."], "dopant_density_in_1e14_per_cm2": 1.55, "segregation_energy_eV": {"from the interior of Ge": {"r2SCAN": 0.02, "HSE06": 0.03}, "from the interior of Si₀.₅Ge₀.₅": {"r2SCAN": -0.12, "HSE06": -0.13}}, "band_offset_shift_eV": {"r2SCAN": null, "HSE06": null}, "lowest_site_at_the_interface": {"relaxed_in": "r2SCAN", "place": "the third atomic layer of Ge", "sort": "in place of Ge", "height_over_the_boundary_A": -3.5, "neighbours": "4 Ge at 2.16 Å", "replaces_atom": 69}, "partition_energy_eV": {"inside Si₀.₅Ge₀.₅ less inside Ge": {"r2SCAN": 0.14, "HSE06": 0.16}}, "band_offsets_eV": {"r2SCAN": {"clean": {"valence": -0.09, "conduction": -0.13}}, "HSE06": {"clean": {"valence": -0.11, "conduction": -0.23}}}, "at_a_lower_density_in_r2SCAN": {"dopant_density_in_1e14_per_cm2": 0.78, "segregation_energy_eV": {"from the interior of Ge": 0.02, "from the interior of Si₀.₅Ge₀.₅": -0.13}, "band_offset_shift_eV": null, "neighbours_at_the_interface": "4 Ge at 2.15 Å"}, "sites": [{"relaxed_in": "r2SCAN", "place": "the interior of Ge", "sort": "in place of Ge", "height_over_the_boundary_A": -14.9, "neighbours": "4 Ge at 2.16 to 2.17 Å", "replaces_atom": 37, "counts_as_the_interface": false, "energy_eV": {"r2SCAN": -0.02, "HSE06": -0.03}}, {"relaxed_in": "r2SCAN", "place": "the sixth atomic layer of Ge", "sort": "in place of Ge", "height_over_the_boundary_A": -7.8, "neighbours": "4 Ge at 2.16 Å", "replaces_atom": 57, "counts_as_the_interface": false, "energy_eV": {"r2SCAN": -0.01}}, {"relaxed_in": "r2SCAN", "place": "the third atomic layer of Ge", "sort": "in place of Ge", "height_over_the_boundary_A": -3.5, "neighbours": "4 Ge at 2.16 Å", "replaces_atom": 69, "counts_as_the_interface": true, "energy_eV": {"r2SCAN": 0.0, "HSE06": 0.0}, "band_offset_shift_eV": {"r2SCAN": null, "HSE06": null}}, {"relaxed_in": "r2SCAN", "place": "the second atomic layer of Ge", "sort": "in place of Ge", "height_over_the_boundary_A": -2.1, "neighbours": "4 Ge at 2.16 to 2.17 Å", "replaces_atom": 73, "counts_as_the_interface": true, "energy_eV": {"r2SCAN": 0.02}, "band_offset_shift_eV": {"r2SCAN": null}}, {"relaxed_in": "r2SCAN", "place": "the first atomic layer of Ge", "sort": "in place of Ge", "height_over_the_boundary_A": -0.7, "neighbours": "1 Si at 2.11 Å and 3 Ge at 2.16 to 2.18 Å", "replaces_atom": 79, "counts_as_the_interface": true, "energy_eV": {"r2SCAN": 0.0, "HSE06": 0.0}, "band_offset_shift_eV": {"r2SCAN": null, "HSE06": null}}, {"relaxed_in": "r2SCAN", "place": "the second atomic layer of Si₀.₅Ge₀.₅", "sort": "in place of Si", "height_over_the_boundary_A": 2.1, "neighbours": "2 Si at 2.11 Å and 2 Ge at 2.18 to 2.19 Å", "replaces_atom": 87, "counts_as_the_interface": true, "energy_eV": {"r2SCAN": 0.03}, "band_offset_shift_eV": {"r2SCAN": null}}, {"relaxed_in": "r2SCAN", "place": "the interior of Si₀.₅Ge₀.₅", "sort": "in place of Ge", "height_over_the_boundary_A": 13.0, "neighbours": "2 Si at 2.12 Å and 2 Ge at 2.19 Å", "replaces_atom": 117, "counts_as_the_interface": false, "energy_eV": {"r2SCAN": 0.14}}, {"relaxed_in": "r2SCAN", "place": "the interior of Si₀.₅Ge₀.₅", "sort": "in place of Si", "height_over_the_boundary_A": 13.0, "neighbours": "2 Si at 2.12 Å and 2 Ge at 2.18 to 2.19 Å", "replaces_atom": 119, "counts_as_the_interface": false, "energy_eV": {"r2SCAN": 0.12, "HSE06": 0.13}}], "change_in_an_electrons_potential_energy": {"about": "In r²SCAN, with the dopant on that lowest site: the median over the other atoms in slices of 4 Å, against the deep atoms of Ge.", "height_over_the_boundary_A": [-26, -22, -18, -13, -10, -6, -2, 2, 6, 10, 14, 18, 23, 26], "eV": [-0.08, -0.08, -0.06, -0.01, 0.06, 0.25, 0.33, 0.2, 0.1, 0.04, 0.0, -0.03, -0.05, -0.07]}, "why_null": ["For r²SCAN's shift, HSE06's shift, the lower density's shift and a shift in sites: the doped cell has a partly filled band or bent bands, so that the shift depends on where it's read."], "structures": {"about": "Cartesian positions in Å, both relaxed in r²SCAN. The doped one has the lowest site at the interface, and began from PET-MAD's relaxed structure. Atoms count from 1.", "cell": [[8.0271, 0.0, 0.0], [0.0, 8.0271, 0.0], [0.0, 0.0, 55.6562]], "boundary_z": 28.35, "clean": ["Ge 0.008 -0.032 0.708", "Ge 4.022 3.981 0.708", "Ge 4.005 0.029 0.694", "Ge -0.008 4.042 0.694", "Ge 2.010 0.008 2.128", "Ge 6.024 4.022 2.128", "Ge 6.017 -0.009 2.113", "Ge 2.004 4.005 2.113", "Ge 1.998 2.010 3.546", "Ge 6.011 6.024 3.546", "Ge 2.015 6.017 3.530", "Ge 6.029 2.003 3.531", "Ge 4.017 2.008 4.949", "Ge 0.003 6.022 4.949", "Ge 4.010 6.019 4.964", "Ge -0.004 2.006 4.964", "Ge 0.001 -0.003 6.376", "Ge 4.015 4.010 6.376", "Ge 4.012 0.004 6.374", "Ge -0.001 4.017 6.374", "Ge 2.007 0.002 7.794", "Ge 6.021 4.015 7.794", "Ge 6.020 -0.001 7.792", "Ge 2.006 4.013 7.792", "Ge 2.006 2.008 9.213", "Ge 6.019 6.021 9.213", "Ge 2.008 6.020 9.210", "Ge 6.022 2.007 9.210", "Ge 4.015 2.008 10.629", "Ge 0.001 6.021 10.629", "Ge 4.013 6.021 10.631", "Ge 0.000 2.008 10.631", "Ge 0.000 0.001 12.048", "Ge 4.014 4.014 12.048", "Ge 4.014 0.002 12.049", "Ge 0.001 4.015 12.049", "Ge 2.007 0.002 13.467", "Ge 6.021 4.015 13.467", "Ge 6.021 0.001 13.467", "Ge 2.008 4.015 13.467", "Ge 2.007 2.008 14.886", "Ge 6.021 6.022 14.885", "Ge 2.008 6.022 14.885", "Ge 6.021 2.008 14.885", "Ge 4.014 2.008 16.304", "Ge 0.001 6.021 16.304", "Ge 4.014 6.022 16.304", "Ge 0.001 2.009 16.304", "Ge 0.000 0.002 17.721", "Ge 4.014 4.016 17.721", "Ge 4.015 0.002 17.723", "Ge 0.001 4.015 17.724", "Ge 2.006 0.002 19.140", "Ge 6.019 4.015 19.140", "Ge 6.023 0.002 19.142", "Ge 2.009 4.016 19.142", "Ge 2.008 2.008 20.558", "Ge 6.022 6.021 20.558", "Ge 2.007 6.023 20.560", "Ge 6.021 2.010 20.560", "Ge 4.013 2.005 21.979", "Ge 0.000 6.018 21.978", "Ge 4.016 6.025 21.976", "Ge 0.002 2.012 21.976", "Ge -0.003 0.003 23.388", "Ge 4.011 4.016 23.388", "Ge 4.018 0.000 23.404", "Ge 0.004 4.013 23.403", "Ge 1.999 -0.002 24.807", "Ge 6.013 4.011 24.807", "Ge 6.030 0.005 24.822", "Ge 2.016 4.018 24.821", "Ge 2.011 2.000 26.224", "Ge 6.025 6.013 26.224", "Ge 2.005 6.030 26.239", "Ge 6.018 2.016 26.239", "Ge 4.007 1.978 27.658", "Ge -0.007 5.991 27.659", "Ge 4.023 6.053 27.644", "Ge 0.010 2.039 27.644", "Ge -0.031 0.010 29.034", "Ge 3.982 4.023 29.034", "Si 4.040 -0.006 29.048", "Si 0.026 4.007 29.048", "Ge 2.024 -0.031 30.397", "Ge 6.037 3.982 30.397", "Si 6.000 0.026 30.411", "Si 1.986 4.040 30.411", "Ge 2.036 2.024 31.762", "Ge 6.049 6.037 31.763", "Si 1.978 6.001 31.776", "Si 5.992 1.987 31.776", "Si 4.031 1.984 33.140", "Si 0.017 5.998 33.140", "Ge 3.994 6.042 33.127", "Ge -0.020 2.029 33.127", "Ge -0.025 -0.020 34.498", "Ge 3.989 3.993 34.498", "Si 4.034 0.017 34.499", "Si 0.020 4.031 34.499", "Ge 2.027 -0.025 35.862", "Ge 6.040 3.989 35.862", "Si 5.998 0.020 35.864", "Si 1.985 4.033 35.864", "Ge 2.028 2.027 37.227", "Ge 6.042 6.040 37.227", "Si 1.984 5.998 37.229", "Si 5.997 1.986 37.229", "Si 4.032 1.985 38.594", "Si 0.019 5.999 38.593", "Ge 3.991 6.041 38.592", "Ge -0.023 2.028 38.591", "Ge -0.024 -0.022 39.957", "Ge 3.990 3.991 39.958", "Si 4.032 0.019 39.957", "Si 0.019 4.033 39.957", "Ge 2.026 -0.023 41.322", "Ge 6.041 3.991 41.322", "Si 5.998 0.020 41.322", "Si 1.984 4.034 41.322", "Ge 2.027 2.028 42.687", "Ge 6.040 6.042 42.687", "Si 1.984 5.999 42.687", "Si 5.998 1.985 42.686", "Si 4.032 1.986 44.051", "Si 0.019 5.999 44.052", "Ge 3.990 6.041 44.051", "Ge -0.024 2.028 44.051", "Ge -0.023 -0.023 45.417", "Ge 3.990 3.991 45.417", "Si 4.032 0.020 45.415", "Si 0.018 4.034 45.415", "Ge 2.028 -0.022 46.781", "Ge 6.041 3.992 46.782", "Si 5.997 0.020 46.780", "Si 1.983 4.034 46.780", "Ge 2.026 2.029 48.146", "Ge 6.039 6.043 48.146", "Si 1.984 5.998 48.144", "Si 5.998 1.985 48.144", "Si 4.033 1.988 49.509", "Si 0.019 6.002 49.509", "Ge 3.988 6.038 49.511", "Ge -0.025 2.025 49.510", "Ge -0.021 -0.023 50.881", "Ge 3.993 3.990 50.882", "Si 4.030 0.021 50.868", "Si 0.016 4.034 50.868", "Ge 2.034 -0.018 52.246", "Ge 6.048 3.996 52.246", "Si 5.991 0.019 52.233", "Si 1.977 4.032 52.233", "Ge 2.022 2.038 53.612", "Ge 6.037 6.051 53.611", "Si 1.986 5.993 53.598", "Si 5.999 1.980 53.598", "Si 4.039 2.013 54.960", "Si 0.026 6.026 54.961", "Ge 3.981 6.011 54.974", "Ge -0.033 1.997 54.974"], "doped": ["Ge 0.009 -0.036 0.764", "Ge 4.023 3.977 0.764", "Ge 4.006 0.025 0.750", "Ge -0.008 4.038 0.750", "Ge 2.011 0.003 2.191", "Ge 6.024 4.017 2.191", "Ge 6.018 -0.013 2.176", "Ge 2.004 4.000 2.176", "Ge 1.998 2.006 3.615", "Ge 6.012 6.019 3.615", "Ge 2.015 6.012 3.600", "Ge 6.029 1.999 3.600", "Ge 4.017 2.004 5.024", "Ge 0.003 6.016 5.024", "Ge 4.010 6.014 5.040", "Ge -0.004 2.001 5.040", "Ge 0.001 -0.009 6.458", "Ge 4.015 4.005 6.459", "Ge 4.012 -0.001 6.455", "Ge -0.002 4.012 6.457", "Ge 2.007 -0.004 7.882", "Ge 6.020 4.010 7.886", "Ge 6.019 -0.006 7.881", "Ge 2.006 4.007 7.881", "Ge 2.005 2.002 9.307", "Ge 6.018 6.018 9.310", "Ge 2.007 6.016 9.305", "Ge 6.021 2.000 9.308", "Ge 4.011 2.001 10.732", "Ge 0.001 6.017 10.731", "Ge 4.011 6.017 10.734", "Ge 0.000 2.001 10.734", "Ge 0.003 -0.005 12.161", "Ge 4.011 4.009 12.155", "Ge 4.009 -0.004 12.161", "Ge 0.000 4.010 12.155", "Ge 2.006 -0.004 13.595", "Ge 6.019 4.010 13.576", "Ge 6.019 -0.004 13.580", "Ge 2.006 4.009 13.582", "Ge 2.006 2.010 15.016", "Ge 6.019 6.015 15.002", "Ge 2.006 6.009 15.016", "Ge 6.019 2.005 15.002", "Ge 4.020 2.009 16.435", "Ge -0.009 6.010 16.435", "Ge 4.020 6.010 16.435", "Ge -0.009 2.010 16.435", "Ge -0.004 -0.003 17.846", "Ge 4.032 4.010 17.874", "Ge 4.016 -0.004 17.848", "Ge -0.019 4.010 17.875", "Ge 2.005 -0.004 19.261", "Ge 6.019 4.009 19.345", "Ge 6.021 -0.003 19.272", "Ge 2.007 4.010 19.264", "Ge 2.007 2.003 20.678", "Ge 6.022 6.056 20.742", "Ge 2.007 6.017 20.680", "Ge 6.021 1.964 20.744", "Ge 3.983 1.949 22.133", "Ge 0.029 6.066 22.135", "Ge 3.986 6.072 22.132", "Ge 0.031 1.954 22.133", "Ge 0.219 -0.002 23.644", "Ge 3.994 4.012 23.460", "Ge 3.799 -0.004 23.653", "Ge 0.021 4.009 23.473", "B 2.003 -0.005 24.862", "Ge 6.014 4.007 24.857", "Ge 6.029 0.000 24.835", "Ge 2.015 4.012 24.905", "Ge 2.011 1.781 26.079", "Ge 6.025 6.027 26.252", "Ge 2.007 6.241 26.089", "Ge 6.020 1.994 26.266", "Ge 3.958 1.947 27.604", "Ge 0.047 6.017 27.600", "Ge 3.973 6.076 27.590", "Ge 0.061 2.008 27.589", "Ge -0.030 0.006 29.011", "Ge 3.949 4.019 28.953", "Si 4.041 -0.009 29.024", "Si 0.066 4.005 28.965", "Ge 2.025 -0.033 30.372", "Ge 6.041 3.980 30.295", "Si 6.001 0.024 30.382", "Si 1.988 4.038 30.374", "Ge 2.036 2.025 31.731", "Ge 6.051 6.019 31.708", "Si 1.979 5.995 31.745", "Si 5.993 2.000 31.720", "Si 4.038 1.990 33.102", "Si 0.013 5.990 33.103", "Ge 4.001 6.034 33.090", "Ge -0.024 2.034 33.090", "Ge -0.029 -0.021 34.460", "Ge 3.992 3.992 34.472", "Si 4.041 0.016 34.461", "Si 0.020 4.029 34.474", "Ge 2.028 -0.026 35.826", "Ge 6.041 3.988 35.842", "Si 6.000 0.019 35.839", "Si 1.986 4.032 35.841", "Ge 2.030 2.022 37.204", "Ge 6.043 6.040 37.208", "Si 1.985 6.000 37.205", "Si 5.999 1.983 37.211", "Si 4.032 1.982 38.578", "Si 0.021 5.998 38.578", "Ge 3.991 6.041 38.576", "Ge -0.020 2.024 38.576", "Ge -0.022 -0.024 39.948", "Ge 3.990 3.990 39.945", "Si 4.033 0.018 39.949", "Si 0.022 4.031 39.946", "Ge 2.028 -0.025 41.318", "Ge 6.042 3.989 41.315", "Si 6.000 0.018 41.318", "Si 1.986 4.032 41.317", "Ge 2.029 2.026 42.687", "Ge 6.042 6.039 42.686", "Si 1.986 5.997 42.688", "Si 5.999 1.984 42.686", "Si 4.034 1.984 44.057", "Si 0.020 5.997 44.057", "Ge 3.992 6.039 44.057", "Ge -0.022 2.026 44.057", "Ge -0.022 -0.025 45.427", "Ge 3.992 3.989 45.428", "Si 4.034 0.017 45.426", "Si 0.020 4.031 45.426", "Ge 2.029 -0.025 46.797", "Ge 6.043 3.989 46.798", "Si 5.999 0.017 46.796", "Si 1.985 4.031 46.796", "Ge 2.028 2.026 48.168", "Ge 6.041 6.040 48.168", "Si 1.986 5.996 48.166", "Si 5.999 1.982 48.166", "Si 4.034 1.985 49.536", "Si 0.021 5.999 49.536", "Ge 3.990 6.036 49.538", "Ge -0.023 2.022 49.538", "Ge -0.019 -0.026 50.914", "Ge 3.994 3.987 50.914", "Si 4.031 0.018 50.901", "Si 0.018 4.031 50.901", "Ge 2.036 -0.022 52.284", "Ge 6.050 3.992 52.284", "Si 5.992 0.015 52.271", "Si 1.978 4.029 52.271", "Ge 2.024 2.034 53.656", "Ge 6.038 6.047 53.656", "Si 1.987 5.989 53.642", "Si 6.000 1.976 53.642", "Si 4.040 2.009 55.010", "Si 0.027 6.023 55.011", "Ge 3.982 6.006 55.024", "Ge -0.031 1.993 55.024"]}, "run_times": ["r²SCAN relaxation in our DFT code, 25 runs (160 atoms): 175 to 840 s each on 16 vCPUs (AMD EPYC, Intel Xeon).", "search of the dopant's sites with the learned potential PET-MAD (160 atoms): 561 s on 16 vCPUs (AMD EPYC).", "r²SCAN single point in our DFT code, 12 runs (2 to 160 atoms): 6 to 174 s each on 16 vCPUs (AMD EPYC).", "r²SCAN single point in our DFT code, 17 runs (160 atoms): 165 to 262 s each on 32 vCPUs (AMD EPYC).", "HSE06 single point in our DFT code, 5 runs (160 atoms): 180 to 334 s each on 60 vCPUs (AMD EPYC, Intel Xeon).", "HSE06 single point in our DFT code, 5 runs (160 atoms): 121 to 147 s each on 32 vCPUs (AMD EPYC).", "HSE06 single point in our DFT code, 2 runs (2 to 8 atoms): 15 to 19 s each on 16 vCPUs (AMD EPYC).", "r²SCAN relaxation in our DFT code, 4 runs (320 atoms): 155 to 360 s each on 32 vCPUs (AMD EPYC).", "r²SCAN single point in our DFT code, 4 runs (320 atoms): 246 to 485 s each on 60 vCPUs (Intel Xeon).", "r²SCAN band edges of a bulk crystal in our DFT code, 4 runs (2 to 8 atoms): 4 to 16 s each on 16 vCPUs (AMD EPYC).", "HSE06 band edges of a bulk crystal in our DFT code, 2 runs (2 to 8 atoms): 6 to 23 s each on 16 vCPUs (AMD EPYC)."]}